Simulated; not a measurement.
{"formula": "Yb2FeAl3", "space_group": "R-3m", "property": "orbital make-up of the electronic states", "method": {"name": "r²SCAN, with Löwdin's projections of the states", "program": "our DFT code", "known_error": "In our tests on 61 crystals, our DFT code and VASP agreed within 0.05 eV on a centre and 1 point on a share nine times in ten, but another choice of orbitals often changes a share by 10 to 60% of itself, and typically moves a centre by 0.1 eV, or by 0.3 for an early metal's d and 0.7 for a metal's p."}, "notes": ["Our DFT code projects the states on free atoms' orbitals, made orthogonal by Löwdin's method, and our own script averages over energy, so counts and shares are approximate.", "A shell's centre is the mean energy of the middle 80% of its filled states, over all its element's atoms, and its marks are the means around their 10% and 90% points. Its count includes its share of the bonds, so a formally empty shell has one too.", "Energies are from the Fermi level, and states are counted down to −12 eV, or −17 for Yb 5d and Al 3p. A shell may have gaps between its marks, so its centre is a mean and needn't be a level. Weight in a distant band can pull a mark far out, and the centre too.", "Densities of states are of both spins, and are converged to about 5%, except beside narrow peaks and in dips. Those at the Fermi level are averaged over about 0.1 eV, so beside a steep edge they take in its tail.", "The rest of the states lies in shells that aren't named, such as most elements' outer s, or in no orbital, as between the atoms. Most metals' empty p shells aren't projected on, so their neighbours' counts and shares take in part of that weight.", "The d shell of Yb is wide enough to take in part of the neighbours' states, so its weight in the filled states and at the Fermi level can be too high.", "These states are calculated without spin–orbit coupling, which would split Yb 4f.", "The remaining notes are on the crystal's structure and ground state.", "r²SCAN binds trivalent Yb too weakly, by about 0.6 eV for each Yb atom beyond its usual error, and divalent YbCl₂ by 0.4, in our tests against measurement. It also puts Yb's filled 4f levels too high, which narrows the gap of a compound of divalent Yb or closes it. r²SCAN puts the magnetic metals Cr, Fe and Co too low in energy beside many of their compounds, so one that has been made can seem unstable, most of all where that element is among its competing phases.", "r²SCAN can give a metal moments that are too large, or that the real one lacks, and can choose the wrong order."], "caution": "The crystal's structure or ground state is in some doubt; see the notes after the results.", "structure": {"cell": {"a": 5.526, "c": 12.956}, "sites": [["Yb", "6c", 0, 0, 0.3756], ["Fe", "3a", 0, 0, 0], ["Al", "9d", 0.5, 0, 0.5]], "relaxed_in": "r²SCAN", "starting_structure": "a guess, made by putting other elements into another crystal's structure, and relaxing or resizing it with learned potentials"}, "values": {"filled_shells": {"Yb 5d": {"electrons_per_atom": 2.0, "centre_eV": -2.66, "lower_mark_eV": -6.8, "upper_mark_eV": -0.5}, "Yb 4f": {"electrons_per_atom": 13.7, "centre_eV": -0.4, "lower_mark_eV": -0.5, "upper_mark_eV": -0.3}, "Fe 3d": {"electrons_per_atom": 6.6, "centre_eV": -2.75, "lower_mark_eV": -4.0, "upper_mark_eV": -0.7}, "Al 3p": {"electrons_per_atom": 2.2, "centre_eV": -2.83, "lower_mark_eV": -6.4, "upper_mark_eV": -0.7}}, "states_at_the_fermi_level_per_eV_per_atom": 0.77, "mean_states_per_eV_per_atom_in_ranges_from_the_fermi_level": {"−1.5 to 0 eV": 3.65, "−0.3 to 0 eV": 2.33, "0 to 0.3 eV": 0.71, "0 to 1.5 eV": 0.75}, "shares_at_the_fermi_level_percent": {"Yb 4f": 42, "Fe 3d": 19, "Al 3p": 17, "Yb 5d": 17, "the rest": 6}, "states_at_the_fermi_level_per_eV_per_atom_of_its_element": {"Yb 5d": 0.39, "Yb 4f": 0.97, "Fe 3d": 0.87, "Al 3p": 0.26}}, "ground_state": {"method": "r²SCAN", "program": "our DFT code", "energy_above_hull_meV_per_atom": 9, "magnetic_order": "ferromagnetic"}, "notes_on_the_results": {"notes": ["Within 1.5 eV of the Fermi level the density of states, per eV and atom and averaged over about 0.1 eV, is highest (17.02) at −0.40 eV. It stays above half of that from −0.53 to −0.28 eV. Within 1.5 eV of the Fermi level it is lowest (0.50) at the upper end of that range.", "The remaining notes are on the crystal's structure and ground state.", "Another structure of this formula, one built by analogy with a form of Tm₂FeAl₃, in space group P6_3/mmc, lies 8 meV per atom below the crystal.", "Spin–orbit coupling takes the ground state's density of states at the Fermi level from 0.77 to 1.52 per eV per atom. So large a change may come from a sharp peak, and is then unreliable."]}, "run_times": {"this_property": ["Our DFT code, r²SCAN single point with density of states (6 atoms, 8×8×8 k-mesh, 15×15×15 k-mesh for the density of states, spin-polarised): 31 s on 16 vCPUs (Intel Xeon)."]}}